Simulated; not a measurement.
{"formula": "Zr3VPt12", "space_group": "P4/mmm", "property": "Bader charges", "method": {"name": "r²SCAN, with Bader's analysis of the density", "program": "our DFT code", "known_error": "In our tests on over 100 crystals, our DFT code's and VASP's mean charges of an element differed by 0.01 e in the median, and by about 0.3 e at most, in perchlorates, where our DFT code's match a calculation with all the electrons."}, "notes": ["Sites are numbered by element in the order of the structure's list, and are given only where an element's atoms differ by 0.05 e or more.", "A Bader charge is not an oxidation state: in a salt it's usually smaller, and in an alloy it also counts how the atoms share the space.", "Our own script averages the atoms' charges, and gives any maximum of the density on a bond between two like atoms of a non-metal or metalloid to those atoms.", "Electrons between the atoms, as in an electride, count as an atom's unless the density has a maximum there.", "The values leave out spin–orbit coupling.", "The remaining notes are on the crystal's structure and ground state.", "r²SCAN can give a metal moments that are too large, or that the real one lacks, and can choose the wrong order."], "caution": "The crystal's structure or ground state is in some doubt; see the notes after the results.", "structure": {"cell": {"a": 3.998, "c": 15.962}, "sites": [["Zr", "1a", 0, 0, 0], ["Zr", "2g", 0, 0, 0.2547], ["V", "1b", 0, 0, 0.5], ["Pt", "1c", 0.5, 0.5, 0], ["Pt", "1d", 0.5, 0.5, 0.5], ["Pt", "2h", 0.5, 0.5, 0.2525], ["Pt", "4i", 0, 0.5, 0.1263], ["Pt", "4i", 0, 0.5, 0.3792]], "relaxed_in": "r²SCAN", "starting_structure": "a calculated one from the Alexandria database"}, "values": {"mean_charges_e": {"Zr": 1.96, "V": 1.41, "Pt": -0.61}, "charges_of_unlike_sites_e": {"Pt1": -0.66, "Pt2": -0.47, "Pt3": -0.65, "Pt4": -0.64, "Pt5": -0.58}, "mean_basin_volumes_Å3": {"Zr": 11.4, "V": 9.6, "Pt": 17.6}}, "ground_state": {"method": "r²SCAN", "program": "our DFT code", "energy_above_hull_meV_per_atom": 15, "magnetic_order": "antiferromagnetic", "kind_of_order_is_decided_in_this_method": false}, "notes_on_the_results": {"notes": ["The remaining notes are on the crystal's structure and ground state.", "The magnetic order is undecided, since the lowest states are too close to rank with confidence."]}, "run_times": {"this_property": ["Our DFT code, r²SCAN single point with Bader charges (32 atoms, 576 k-points, spin-polarised): 7.6 min on 16 vCPUs (Intel Xeon)."]}}